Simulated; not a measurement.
{"formula": "Ga3AsTe2Se", "space_group": "Cm", "property": "band gap", "method": {"name": "HSE06, without phonons or spin–orbit coupling, but for the values that name the coupling", "program": "dft", "known_error": "In our tests on 150 semiconductors to which it gave 1 to 4 eV, HSE06 missed the measured gap by 0.3 eV on average, and was up to about 1 eV too narrow in ionic ones."}, "notes": ["The change that spin–orbit coupling makes to the gap is from HSE06 made self-consistent with it.", "In our tests on 16 gaps under 4 eV, HSE06 with the coupling was 0.2 eV narrower than measured on average, and it can be 1 eV narrower in an ionic crystal."], "values": {"band_gap_eV": 1.39, "gap_type": "direct", "valence_top_at": "Γ", "conduction_bottom_at": "Γ", "least_direct_gap_eV": 1.39, "band_gap_with_spin_orbit_eV": 1.28, "least_direct_gap_with_spin_orbit_eV": 1.28}, "structure": {"cell": {"a": 13.361, "b": 4.065, "c": 7.073, "beta": 99.12}, "sites": [["Ga", "2a", 0, 0, 0], ["Ga", "2a", 0.2358, 0, 0.7912], ["Ga", "2a", 0.4863, 0, 0.527], ["As", "2a", 0.4242, 0, 0.8335], ["Te", "2a", 0.6836, 0, 0.5537], ["Te", "2a", 0.9103, 0, 0.3132], ["Se", "2a", 0.1775, 0, 0.0867]], "relaxed_in": "r²SCAN+rVV10", "starting_structure": "a calculated one, made by putting other elements into a structure from the Materials Project or the Crystallography Open Database and relaxing it with the learned potential PET-OMat"}, "ground_state": {"method": "r²SCAN+rVV10", "program": "dft", "energy_above_hull_meV_per_atom": 17, "band_gap_eV": 0.94, "band_gap_with_spin_orbit_eV": 0.86, "magnetic_order": "none"}, "run_times": {"this_property": ["HSE06 single point with band energies (7 atoms, 80 k-points, bands at 1 k-point): 44 s on 16 vCPUs (AMD EPYC).", "HSE06 single point (7 atoms, 16 k-points): 7 s on 16 vCPUs (AMD EPYC).", "HSE06+SOC single point (7 atoms, 16 k-points): 37 s on 16 vCPUs (AMD EPYC).", "Together these used 23 vCPU-minutes."]}}